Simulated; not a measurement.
{"formula": "Ca4FeN4", "space_group": "Ibca", "property": "surface energy and band edges", "of": {"face": "(1 0 1)", "terminations": ["half a plane of N, with 2 Ca at 0.11 Å, half a plane of N at 0.31 Å, Ca at 0.86 Å, Ca at 1.02 Å, Fe at 1.23 Å, CaN at 1.57 Å, 2 N at 1.75 Å, CaN at 1.92 Å, Fe at 2.26 Å, Ca at 2.47 Å, Ca at 2.63 Å, 2 N at 3.22 Å, 2 Ca at 3.38 Å, 2 N at 3.53 Å and Ca at 4.12 Å beneath it as cut", "half a plane of N, with half a plane of N at 0.31 Å, Ca at 0.86 Å, Ca at 1.02 Å, Fe at 1.23 Å, CaN at 1.57 Å, 2 N at 1.75 Å, CaN at 1.92 Å, Fe at 2.26 Å, Ca at 2.47 Å, Ca at 2.63 Å, 2 N at 3.22 Å, 2 Ca at 3.38 Å, 2 N at 3.53 Å and Ca at 4.12 Å beneath it as cut"]}, "method": {"name": "r²SCAN on a slab", "program": "dft"}, "notes": ["The cut isn't flat, but goes round some atoms.", "The cut breaks 27.3 Ca–N (2.42 to 2.78 Å) bonds per nm², for the two new faces together.", "The slab's two sides differ, so its energy and stress are their means, and any pair of numbers is in the order of the terminations.", "The slab is bare and stoichiometric. A learned potential (PET-OMat) chose its cut.", "The remaining notes are on the crystal's structure and ground state.", "r²SCAN can choose the wrong magnetic order, or give one to a crystal that really has none."], "caution": "Some of these results are doubtful; see the notes after them.", "values": {"mean_surface_energy_J_per_m2": null, "ionisation_energy_eV": null, "electron_affinity_eV": null}, "structure": {"cell": {"a": 6.826, "b": 6.938, "c": 22.241}, "sites": [["Ca", "8d", 0.25, 0.0021, 0], ["Ca", "8e", 0, 0.25, 0.1107], ["Ca", "16f", 0.1711, 0.1022, 0.3067], ["Fe", "8e", 0, 0.25, 0.4217], ["N", "8e", 0, 0.25, 0.2205], ["N", "8e", 0, 0.25, 0.4992], ["N", "16f", 0.1501, 0.1, 0.8826]], "relaxed_in": "r²SCAN", "starting_structure": "a calculated one from the Open Quantum Materials Database", "slab": {"atoms": 108, "thickness_A": 19.6, "surface_cell": {"a": 6.94, "b": 12.14, "gamma": 106.6}}}, "ground_state": {"method": "r²SCAN", "program": "dft", "energy_above_hull_meV_per_atom": 0, "magnetic_order": "antiferromagnetic"}, "notes_on_the_results": {"notes": ["As cut, the slab has an electric field inside, from a polar cut or from charge that passes between its sides, and it wasn't relaxed. Another termination of this face needn't have one. Such a field tilts a slab's levels, and makes its energy depend on its thickness. So its figures are unreliable, and none is given as a value.", "The remaining notes are on the crystal's structure and ground state.", "Without a U, the gap in r²SCAN of a compound with moments on an open d shell can be several times too narrow."], "on_the_method": {"known_error": "None applies, since it gives no value."}}, "run_times": {"this_property": ["The learned potential PET-OMat, first guess at the structure, which DFT may not use (36 atoms): 11 s on 4 vCPUs (AMD EPYC).", "The learned potential PET-OMat, screening and relaxations of candidate slabs, 5 runs: from 97 s (at most 96 atoms, 1 face) to 14 min (at most 200 atoms, 10 faces) on 16 vCPUs, summing to 27 min.", "r²SCAN relaxation in a fixed cell, 6 runs (spin-polarised, cell with vacuum): from 29 s (36 atoms, 9 k-points, 6 steps) to 8.8 min (108 atoms, 8 k-points, 6 steps) on 16 vCPUs (Intel Xeon), summing to 28 min.", "r²SCAN single point, 16 runs (spin-polarised): from 27 s (36 atoms, 24 k-points) to 1.8 h (108 atoms, 40 k-points, cell with vacuum) on 16 vCPUs (Intel Xeon), summing to 2.7 h.", "r²SCAN single point with band energies, 4 runs (spin-polarised): from 12 s (36 atoms, 15 k-points, bands at 1 k-point) to 21 min (108 atoms, 15 k-points, bands at 17 k-points, cell with vacuum) on 16 vCPUs (Intel Xeon), summing to 36 min.", "HSE06 single point with band energies (36 atoms, 15 k-points, bands at 2 k-points, spin-polarised): 90 s on 16 vCPUs (Intel Xeon).", "HSE06 single point, 2 runs (spin-polarised, cell with vacuum): 4.3 min (36 atoms, 9 k-points) and 18 min (72 atoms, 6 k-points) on 16 vCPUs (Intel Xeon).", "HSE06 single point (72 atoms, 6 k-points, spin-polarised, cell with vacuum): 11 min on 32 vCPUs (Intel Xeon).", "Together these used 80 vCPU-hours.", "These runs were for 4 cuts of its faces together."]}}